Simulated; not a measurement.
{"formula": "KNa2ThF8", "space_group": "I-4m2", "property": "orbital make-up of the electronic states", "method": {"name": "r²SCAN, with Löwdin's projections of the states", "program": "our DFT code", "known_error": "In our tests on 61 crystals, our DFT code and VASP agreed within 0.05 eV on a centre and 1 point on a share nine times in ten, but another choice of orbitals often changes a share by 10 to 60% of itself, and typically moves a centre by 0.1 eV, or by 0.3 for an early metal's d and 0.7 for a metal's p."}, "notes": ["Our DFT code projects the states on free atoms' orbitals, made orthogonal by Löwdin's method, and our own script averages over energy, so counts and shares are approximate.", "A shell's centre is the mean energy of the middle 80% of its filled states, over all its element's atoms, and its marks are the means around their 10% and 90% points. Its count includes its share of the bonds, so a formally empty shell has one too.", "What a shell has below the lowest energy that is counted, as in the 2s bands of N, O and F, is left out, so its count can be short.", "Energies are from the Fermi level, and states are counted down to −12 eV, or −17 for K 3p. A shell may have gaps between its marks, so its centre is a mean and needn't be a level. Weight in a distant band can pull a mark far out, and the centre too.", "Densities of states are of both spins, and are converged to about 5%, except beside narrow peaks and in dips. Those at the Fermi level are averaged over about 0.1 eV, so beside a steep edge they take in its tail.", "The empty d shell of K isn't projected on, though those of Ca, Sr and Ba are. So the other atoms' figures take in part of that weight, and can read up to about a fifth higher than they would beside one of those three.", "The rest of the states lies in shells that aren't named, such as most elements' outer s, or in no orbital, as between the atoms. Most metals' empty p shells aren't projected on, so their neighbours' counts and shares take in part of that weight.", "The d shell of Th is wide enough to take in part of the neighbours' states, so its weight in the filled states and at the Fermi level can be too high.", "The f shell of Th is empty in the free atom, so its count is mixed in from other states, and its weight in the filled states and at the Fermi level depends much on the projection.", "These states are calculated without spin–orbit coupling, which would split Th 5f and Th 6d.", "The remaining notes are on the crystal's structure and ground state.", "r²SCAN can give a metal moments that are too large, or that the real one lacks, and can choose the wrong order."], "caution": "The crystal's structure or ground state is in some doubt; see the notes after the results.", "values": {"filled_shells": {"K 3p": {"electrons_per_atom": 6.0, "centre_eV": -8.64, "lower_mark_eV": -8.7, "upper_mark_eV": -8.6}, "Th 6d": {"electrons_per_atom": 1.1, "centre_eV": -2.14, "lower_mark_eV": -2.4, "upper_mark_eV": -1.7}, "Th 5f": {"electrons_per_atom": 0.6, "centre_eV": -1.19, "lower_mark_eV": -1.9, "upper_mark_eV": -0.4}, "F 2p": {"electrons_per_atom": 5.5, "centre_eV": -1.16, "lower_mark_eV": -2.2, "upper_mark_eV": -0.3}}, "states_at_the_fermi_level_per_eV_per_atom": 0.62, "mean_states_per_eV_per_atom_in_ranges_from_the_fermi_level": {"−1.5 to 0 eV": 1.65, "−0.3 to 0 eV": 1.07, "0 to 0.3 eV": 0.28, "0 to 1.5 eV": 0.056}, "shares_at_the_fermi_level_percent": {"F 2p": 99, "the rest": 1}, "states_at_the_fermi_level_per_eV_per_atom_of_its_element": {"Th 6d": 0.005, "Th 5f": 0.014, "F 2p": 0.91}}, "structure": {"cell": {"a": 5.587, "c": 11.79}, "sites": [["K", "2a", 0, 0, 0], ["Na", "2b", 0, 0, 0.5], ["Na", "2c", 0, 0.5, 0.25], ["Th", "2d", 0, 0.5, 0.75], ["F", "16j", 0.2309, 0.2499, 0.6359]], "relaxed_in": "r²SCAN", "starting_structure": "a calculated one from the Alexandria database"}, "ground_state": {"method": "r²SCAN", "program": "our DFT code", "energy_above_hull_meV_per_atom": 91, "magnetic_order": "ferromagnetic", "kind_of_order_is_decided_in_this_method": false}, "notes_on_the_results": {"notes": ["Within 1.5 eV of the Fermi level the density of states, per eV and atom and averaged over about 0.1 eV, is highest (2.66) at −0.50 eV. It stays above half of that from −1.23 to −0.23 eV. Within 1.5 eV of the Fermi level it is lowest (0.000) at the upper end of that range.", "The remaining notes are on the crystal's structure and ground state.", "The magnetic order is undecided, since a rougher run with opposed spins, which are slight within the atomic spheres, ended near or below parallel spins and wasn't followed up.", "The ground state's Fermi level lies about 0.3 eV below a gap of about 7.5 eV, with 1 hole between them for every 12 atoms. The crystal's carriers and moments are those of holes in its anions' p bands. A functional without exact exchange spreads such holes too far, and so can a hybrid on the same symmetric structure. A real crystal would probably trap them, on single anions or in bonds between two, and not be a magnetic metal.", "Spin–orbit coupling takes the ground state's density of states at the Fermi level from 0.62 to 0.99 per eV per atom. So large a change may come from a sharp peak, and is then unreliable."]}, "run_times": {"this_property": ["Our DFT code, r²SCAN single point with density of states (12 atoms, 7×7×7 k-mesh, 13×13×13 k-mesh for the density of states, spin-polarised): 1.9 min on 16 vCPUs (Intel Xeon)."]}}